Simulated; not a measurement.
{"formula": "Mg2Si", "space_group": "Fm-3m", "property": "elastic stiffness", "method": {"name": "r²SCAN, from the stresses under strains of about 1% with the atoms relaxed, at 0 K", "program": "dft", "known_error": "In our tests of r²SCAN on semiconductors and insulators without moments, the bulk modulus was typically 6% from the measured one (167 crystals), and the shear modulus 4%, mostly too high (57)."}, "notes": ["The constants are the independent ones, in Voigt's notation.", "The first three moduli are a polycrystal's, as Hill's means of Reuss's and Voigt's bounds, and they give the sound speeds and the Debye temperature. The hydrostatic bulk modulus is a single crystal's, in the limit of zero pressure. The minimum conductivity is Cahill's estimate of what vibrations alone would carry in the same solid fully disordered, at high temperature, and isn't the crystal's.", "An elastically stable crystal can still have unstable vibrations."], "caution": "The crystal's structure or ground state is in some doubt; see the notes after the results.", "structure": {"cell": {"a": 6.338}, "sites": [["Mg", "8c", 0.25, 0.25, 0.25], ["Si", "4a", 0, 0, 0]], "relaxed_in": "r²SCAN", "starting_structure": "a measured one from the Crystallography Open Database"}, "values": {"bulk_modulus_GPa": 58.2, "shear_modulus_GPa": 51.1, "young_modulus_GPa": 119, "poisson_ratio": 0.16, "elastically_stable": true, "elastic_constants_GPa": {"C11": 128, "C12": 23.3, "C44": 50.3}, "density_g_per_cm3": 2.0, "hydrostatic_bulk_modulus_GPa": 58.2, "bulk_modulus_bounds_GPa": [58.2, 58.2], "shear_modulus_bounds_GPa": [51.1, 51.2], "universal_anisotropy_index": 0.0, "bulk_over_shear_modulus": 1.14, "young_moduli_along_x_y_z_GPa": [121, 121, 121], "linear_compressibilities_along_x_y_z_per_TPa": [5.72, 5.72, 5.72], "longitudinal_sound_speed_km_per_s": 7.95, "transverse_sound_speed_km_per_s": 5.06, "mean_sound_speed_km_per_s": 5.56, "debye_temperature_K": 598, "minimum_lattice_thermal_conductivity_W_per_m_K": 1.3}, "measured": ["The measured bulk modulus is 55 GPa (quoted by Jin et al., RSC Advances, 2016).", "The measured isotropic shear modulus is 47.6 GPa (quoted by Jin et al., RSC Advances, 2016).", "The measured hardness is 5.3 GPa, a Vickers hardness, under 2.95 to 9.81 N, at room temperature, by indentation, on a sintered polycrystal (Schmidt, thesis, 2014).", "The measured Debye temperature is 578 K (quoted by Chernatynskiy and Phillpot, Physical Review B, 2015).", "The measured elastic constants are C₁₁ = 121 GPa, C₁₂ = 22 GPa and C₄₄ = 46.4 GPa (quoted by Jin et al., RSC Advances, 2016).", "Crystals usually soften as they warm, so a modulus that is measured at room temperature tends to lie below the true one at 0 K.", "A hardness depends on the load, and on the sample's defects and grain size.", "Measured: C11 121 GPa (single crystal, 298 K, adiabatic).", "Measured: C11 121 GPa (300 K).", "Measured: C12 22 GPa (single crystal, 298 K, adiabatic).", "Measured: C12 22 GPa.", "Measured: C44 46.4 GPa.", "Measured: Debye temperature 578 K (from elastic constants, from measured elastic constants).", "Measured: Poisson's ratio 0.18.", "Measured: Young's modulus 120 GPa (antifluorite).", "Measured: Young's modulus 117 GPa.", "Measured: bulk modulus 55 GPa.", "Measured: bulk modulus 57 GPa.", "Measured: density 1.95 g/cm³.", "Measured: density 1.94 g/cm³ (fluorite, 293 K).", "Measured: mean speed of sound 5.35 km/s (resonant ultrasound).", "Measured: shear modulus 47.6 GPa (Voigt average from measured stiffnesses)."], "ground_state": {"method": "r²SCAN", "program": "dft", "energy_above_hull_meV_per_atom": 0, "magnetic_order": "none"}, "notes_on_the_results": {"notes": ["The remaining notes are on the crystal's structure and ground state.", "In r²SCAN, a gap as narrow as this crystal's is often half the real one, or less."]}, "run_times": {"this_property": ["r²SCAN relaxation in a fixed cell for the elastic constants, 2 runs (3 atoms, 9×9×9 k-mesh, 3 steps): 8 to 10 s each on 4 vCPUs (Intel Xeon)."]}}